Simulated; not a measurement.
{"formula": "Zr4Ti3Co2", "space_group": "C2/m", "property": "relaxed structure and formation energy", "method": {"name": "r²SCAN", "program": "dft", "known_error": "On alloys and other crystals with few anions or none in our tests, it missed measured formation enthalpies by 0.05 eV per atom and volumes by 1.5% on average. Its competing phases and elements may have used any of our builds. Put on one zero, their energies agreed within 0.13 meV per atom in nine of ten, but about one magnetic run in fifty ended in another state."}, "notes": ["A learned potential took the relaxation's first steps, and DFT finished it. No distortion of lower symmetry was looked for, except any that an order of spins or orbitals brings, so the crystal may be unstable against one.", "The hull is built from a list of measured and predicted phases of these elements, in the same method. Most of those were relaxed by a learned potential and then loosely by DFT, which in a few left the potential's cell as it was.", "In our tests the cohesive energies of 22 transition metals missed by 0.4 eV per atom on average, and a compound carries its elements' errors in proportion.", "The states at the Fermi level are averaged over about 0.1 eV.", "A label such as Zr1 counts that element's sites, in the structure's order.", "The formation energy is relative to ω-Zr (lower in r²SCAN than its usual form), ω-Ti (lower in r²SCAN than its usual form) and ferromagnetic fcc Co (lower in r²SCAN than its usual form).", "Our list of phases has no other structure of this formula, so none was compared.", "r²SCAN puts the magnetic metals Cr, Fe and Co too low in energy beside many of their compounds, so one that has been made can seem unstable, most of all where that element is among its competing phases. In our tests, the formation energies of CoSb, Co₂P, Zr₂Co, HfCo₂, FeGe, FeSi and Cr₃Si lay about 0.1 to 0.2 eV per atom above measured ones, but those of Pt's alloys with Cr or Fe (CrPt₃, FePt, FePt₃ and Fe₃Pt) lay about as far below."], "structure": {"cell": {"a": 15.821, "b": 3.093, "c": 7.658, "beta": 116.64}, "sites": [["Zr", "4i", 0.2379, 0, 0.1792], ["Zr", "4i", 0.3912, 0, 0.6242], ["Ti", "2a", 0, 0, 0], ["Ti", "4i", 0.074, 0, 0.695], ["Co", "4i", 0.3932, 0, 0.0472]], "relaxed_in": "r²SCAN", "before_relaxation": {"source": "a calculated one from the Alexandria database", "space_group": "C2/m", "cell": {"a": 15.767, "b": 3.105, "c": 7.681, "beta": 116.55}, "sites": [["Zr", "4i", 0.2391, 0, 0.1786], ["Zr", "4i", 0.3893, 0, 0.6241], ["Ti", "2a", 0, 0, 0], ["Ti", "4i", 0.0741, 0, 0.6898], ["Co", "4i", 0.3949, 0, 0.0508]]}}, "values": {"formation_energy_eV_per_atom": -0.08, "energy_above_hull_meV_per_atom": 101, "cohesive_energy_eV_per_atom": 5.22, "band_gap_eV": 0.0, "states_at_fermi_level_per_eV_per_atom": 0.92, "unenhanced_sommerfeld_coefficient_mJ_per_K2_per_mol_of_atoms": 2.17, "density_g_per_cm3": 6.21, "volume_Å3_per_atom": 18.61, "magnetic_order": "none", "dimensions_of_bonding": 3, "is_polar": false, "nearest_neighbours_Å": {"Ti–Co": 2.37, "Zr–Co": 2.54, "Zr–Ti": 3.03}, "neighbours": {"Zr1": "3 Co (2 at 2.54 and 1 at 3.05 Å, the nearest two 75° apart), 7 Zr at 3.09 to 3.40 Å and 4 Ti (2 at 3.10, 1 at 3.38 and 1 at 3.44 Å)", "Zr2": "6 Ti (2 at 3.03, 2 at 3.11 and 2 at 3.14 Å), 5 Zr (2 at 3.09, 1 at 3.18 and 2 at 3.40 Å) and 2 Co at 3.20 and 3.23 Å", "Ti1": "4 Co at 2.43 Å, 6 Zr (4 at 3.03 and 2 at 3.38 Å) and 4 Ti (2 at 3.05 and 2 at 3.09 Å)", "Ti2": "2 Co at 2.37 Å (81° apart), 4 Ti (1 at 2.85, 1 at 3.05 and 2 at 3.09 Å) and 6 Zr (2 at 3.10, 2 at 3.11 and 2 at 3.14 Å)", "Co": "4 Ti (2 at 2.37 and 2 at 2.43 Å), 5 Zr (2 at 2.54 and 3 at 3.05 to 3.23 Å) and 2 Co at 3.09 Å"}, "lowest_mixture_of_other_formulas": [{"formula": "TiCo", "space_group": "Pm-3m", "share_of_atoms": 0.444, "formation_energy_eV_per_atom": -0.408, "structure_is_from": "the Materials Project"}, {"formula": "Zr", "share_of_atoms": 0.444}, {"formula": "Ti", "share_of_atoms": 0.111}], "energy_above_that_mixture_meV_per_atom": 101}, "notes_on_the_results": {"notes": ["No lower state came from starting with parallel or opposed spins."]}, "run_times": {"relaxation_and_ground_state": ["The learned potential PET-OMat, first guess at the structure, which DFT may not use (9 atoms): 7 s on 4 vCPUs (Intel Xeon).", "r²SCAN single point, 3 runs (9 atoms): from 20 s (320 k-points, light settings) to 28 s (60 k-points, spin-polarised) on 4 vCPUs (AMD EPYC), summing to 69 s.", "r²SCAN single point, 9 runs: from 13 s (9 atoms, 648 k-points) to 49 s (18 atoms, 160 k-points, spin-polarised, light settings) on 16 vCPUs (AMD EPYC), summing to 4.2 min.", "r²SCAN relaxation (9 atoms, 225 k-points, 6 steps): 13 s on 16 vCPUs (AMD EPYC).", "r²SCAN single point with band energies (9 atoms, 320 k-points, bands at 386 k-points): 12 s on 16 vCPUs (AMD EPYC).", "Together these used 78 vCPU-minutes."]}}